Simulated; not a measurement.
{"formula": "V2WFe", "space_group": "Pmma", "property": "plasma frequency and Fermi velocity", "method": {"name": "r²SCAN", "program": "The DFT code and BoltzTraP2 26.3.1", "known_error": "In our tests on 28 metals, its plasma frequencies missed the measured ones by 13% in the median and were mostly too high, most of all in the magnets Fe and FeSn, at 1.7 and 2.6 times the measured."}, "notes": ["BoltzTraP2 interpolated the bands from 810 irreducible k-points. The sums over the Fermi surface are at 300 K, without spin–orbit coupling. The plasma frequency is Drude's, unscreened. All electrons are taken to have one mean free path λ, which isn't calculated. Correlations that make electrons heavier are left out.", "These are the figures of the magnetic order that is given, and can change much with that order.", "The remaining notes are on the crystal's structure and ground state.", "r²SCAN puts the magnetic metals Cr, Fe and Co too low in energy beside many of their compounds, so one that has been made can seem unstable, most of all where that element is among its competing phases.", "r²SCAN can give a metal moments that are too large, or that the real one lacks, and can choose the wrong order."], "values": {"plasma_frequency_eV": 4.75, "rms_fermi_velocity_1e5_m_per_s": 4.13, "resistivity_times_mean_free_path_1e-16_ohm_m2": 10.2, "lowest_plasma_frequency_eV": 4.41, "highest_plasma_frequency_eV": 4.93, "resistivity_times_mean_free_path_along_best_axis_1e-16_ohm_m2": 9.31, "resistivity_times_mean_free_path_along_worst_axis_1e-16_ohm_m2": 12.3, "spin_polarisation_of_current_percent": -31}, "structure": {"cell": {"a": 4.242, "b": 3.025, "c": 8.441}, "sites": [["V", "2e", 0.25, 0, 0.1168], ["V", "2e", 0.25, 0, 0.6291], ["W", "2f", 0.25, 0.5, 0.3686], ["Fe", "2f", 0.25, 0.5, 0.879]], "relaxed_in": "r²SCAN", "starting_structure": "a calculated one from the Alexandria database"}, "ground_state": {"method": "r²SCAN", "program": "dft", "energy_above_hull_meV_per_atom": 65, "magnetic_order": "ferrimagnetic"}, "notes_on_the_results": {"notes": ["The plasma frequency is 4.93 eV along b, 4.90 along a and 4.41 along c, with a root mean square of 4.75.", "The resistivity times λ is 9.31 × 10⁻¹⁶ Ω m² along b, 9.59 along a and 12.3 along c, with a harmonic mean of 10.2.", "The mean plasma frequency is 2.79 eV for the majority spin and 3.85 eV for the minority spin, which add in squares. In these sums the two spins have 0.46 and 0.22 states per eV and atom, with root-mean-square velocities of 2.95 and 5.87 × 10⁵ m/s. With one relaxation time, the current's spin polarisation is 31%, in favour of the minority spin."]}, "run_times": {"this_property": ["r²SCAN single point with band energies, 6 runs (8 atoms, 768 k-points, spin-polarised): from 28 s (bands at 405 k-points) to 44 s (bands at 320 k-points) on 16 vCPUs (Intel Xeon), summing to 3.5 min.", "BoltzTraP2, band interpolation and Boltzmann transport, 3 runs (8 atoms, 18 bands): from 10 s (130 irreducible k-points) to 12 s (810 irreducible k-points) on 4 vCPUs (Intel Xeon), summing to 32 s.", "Together these used 57 vCPU-minutes."]}}